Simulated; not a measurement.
{"formula": "Y(BH4)3", "space_group": "Fm-3c", "property": "dielectric response", "method": {"name": "r²SCAN perturbation theory, at 0 K", "program": "dft", "known_error": "In our tests against measurements, in r²SCAN, electronic permittivities of main-group and closed-shell compounds were typically 4% too high (65 crystals), and static ones under 20 were 4% off (85, mostly measured at room temperature)."}, "notes": ["The indices and the reflectance, at normal incidence, hold well below the gap and above the vibrations, and the polarisability is by Clausius and Mossotti's relation.", "Tensors have x along a and y in the plane of a and b, and a Born tensor is that of the atom at its site's listed position, with a row for each direction of the field.", "The listed frequencies are harmonic, at Γ and transverse, with each degenerate set given once. Stability away from Γ wasn't calculated.", "The remaining notes are on the crystal's structure and ground state.", "The gap in r²SCAN is typically 20 to 30% too narrow, by our tests."], "structure": {"cell": {"a": 10.993}, "sites": [["Y", "8b", 0, 0, 0], ["B", "24c", 0.25, 0, 0], ["H", "96i", 0, 0.0927, 0.1886]], "relaxed_in": "r²SCAN", "starting_structure": "a calculated one from the Open Quantum Materials Database"}, "values": {"static_permittivity": 5.05, "electronic_permittivity": 2.69, "ionic_permittivity": 2.36, "refractive_index": 1.64, "principal_refractive_indices": [1.641, 1.641, 1.641], "birefringence": 0.0, "reflectance_below_the_gap": 0.059, "electronic_polarisability_Å3_per_formula_unit": 14.3, "static_permittivity_tensor": [[5.05, 0, 0], [0, 5.05, 0], [0, 0, 5.05]], "electronic_permittivity_tensor": [[2.69, 0, 0], [0, 2.69, 0], [0, 0, 2.69]], "born_charges_e": [{"site": "Y", "mean": 3.58}, {"site": "B", "mean": 0.34, "tensor": [[0.61, 0, 0], [0, 0.21, 0], [0, 0, 0.21]]}, {"site": "H", "mean": -0.38, "tensor": [[-0.11, 0, 0], [0, -0.27, 0.1], [0, 0.22, -0.78]]}], "infrared_active_frequencies_cm-1": [206, 399, 591, 1139, 1203, 2383, 2418], "permittivity_that_each_adds": [1.28, 0.79, 0.0, 0.03, 0.17, 0.08, 0.0], "other_optical_frequencies_cm-1": [102, 174, 198, 237, 252, 310, 375, 410, 490, 577, 598, 625, 1123, 1126, 1144, 1148, 1150, 1150, 1224, 1261, 1355, 1363, 1364, 2350, 2354, 2357, 2392, 2411, 2411, 2435, 2444], "highest_polar_longitudinal_frequency_cm-1": 2423}, "ground_state": {"method": "r²SCAN", "program": "dft", "energy_above_hull_meV_per_atom": 0, "magnetic_order": "none"}, "notes_on_the_results": {"notes": ["Of the 2.36 that the ions add to the mean permittivity, 1.28 comes from the vibration at 206 cm⁻¹ (kinetic energy 54% B, 27% Y and 19% H) and 0.79 from that at 399 cm⁻¹ (70% B and 24% H). The polar vibrations' mean frequency, weighted by what each adds and taken over inverse squares, is 258 cm⁻¹.", "The lowest optical vibration's kinetic energy is 73% B and 27% H, and the highest one's 92% H.", "The structure's symmetry forbids piezoelectricity."]}, "run_times": {"this_property": ["r²SCAN DFPT Γ-point phonons, permittivity and Born charges with their ground state (32 atoms, 3×3×3 k-mesh, further k-points of its own for the field's response): 15 s on 16 vCPUs (AMD EPYC)."]}}